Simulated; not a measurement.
{"film": "amorphous In–Ga–Zn oxide (In:Ga:Zn = 1:3:6)", "defect": "one added H", "method": "Plane-wave PAW DFT in VASP 6.6.1, with the potentials In_d, Ga_d_GW, Zn, O and H, at 450 eV, in a periodic amorphous cell of about 72 metal atoms, made self-consistent at the one k-point (¼, ¼, ¼). Each run begins with a rough one in PBEsol, which in a charged cell gives a BRMIX warning, as it starts from neutral atoms. Every run is a single point at a structure that r²SCAN relaxed in our DFT code, in a cell that a learned potential had quenched. A defect's structure is a minimum from a search about one site. It needn't be the lowest there, nor its charge the stable one. The cell has one defect for about 100 O, and a uniform background cancels any charge. Its O are matched to the perfect film's by the least movement, which also names any vacant site, and a distance from the defect is from the nearest of that site and its H. r²SCAN and LAK are meta-GGAs, and HSE06 is a screened hybrid. A shift is a core electron's binding energy, as XPS sees it, less its element's mean in the perfect cell. An initial-state shift has no hole, and is that of the depth of r²SCAN's 1s level, for the metals too. A shift with the hole comes from the cost in total energy of taking an electron from one atom's O 1s, In 3d, Ga 2p or Zn 2p shell and out of the cell, while the valence electrons relax, without spin, and the atoms and the other core electrons are held. That cost less the 1s level's depth is set against its mean over eight O, or two atoms of that metal, drawn at random from the perfect cell, and the difference is added to the initial-state shift. A defect's cell is aligned with the perfect one on the levels of the half of the atoms that lie furthest from the defect. The atoms described are any hydroxyl's O, the nearest metal to any H on metal and, where electrons are trapped, the nearby metal or pair of metals whose spheres gain most s electrons in r²SCAN. Beside an H, those must also match the metals that hold the electrons in our DFT code. If that leaves no O or no metal, the most changed one is added, which is that within 4 Å whose 1s level the defect moves most, up or down. In, Ga and Zn count as bonded to O within 2.65, 2.35 and 2.5 Å, and to H within 2.45, 2.2 and 2.25, and H to O within 1.3.", "film's_making": "The film is modelled by 8 cubic, periodic and stoichiometric cells of 154 atoms, with no surface and no hydrogen of their own. A learned potential cooled each from a melt, at 10 K/ps from 1,900 to 700 K, at no pressure. r²SCAN relaxed the cells to zero pressure, though a cube keeps a shear stress of about 1 GPa, and aged them: it put a vacancy (neutral, and +2) or a proton at each O, or a hydride beside each metal atom, relaxed, undid that and relaxed again, and kept any form that was over 0.04 eV lower with no O–O or metal–metal bond. A wider search can still find lower ones. A sputtered or ALD film isn't made so, and its structure may differ.", "known_errors": "An initial-state shift can have the wrong sign beside a defect: in our first 450 or so defects, r²SCAN's hole added 0.4 to 1.0 eV at a hydroxyl, and took 0.3 to 1.0 eV from a metal with trapped electrons, 0.2 ± 0.1 from a hydride's metal and 0.1 ± 0.2 from an O beside a vacancy. Beside a charged defect that was alone, with no free carriers, the shifts would be roughly 0.2 eV higher for each positive charge and lower for each negative one, which can be 100% of them, and that isn't added. The few drawn atoms leave the zero of the shifts with a hole unsure by about 0.04 eV, or 8% of a shift of 0.5 eV. In five defects' cells, a cutoff of 600 eV or four k-points moved r²SCAN's shifts by at most 0.01 eV, or 2% of their mean size. Between gases, such shifts were within about 5% of those of PySCF with all electrons, though each metal had only two or three gases. No larger cell was tried, and no second code has repeated a film.", "lab_check": "Against hydroxyls' measured O 1s shifts in eight crystalline hydroxides and oxyhydroxides, r²SCAN's were 14% (0.16 eV) off on average, mostly too small, which passes our bar of 25%. LAK's and HSE06's were 12% off. In amorphous InGaZnO₄, ZnGa₂O₄ and ZnAl₂O₄, seven separations of O 1s from a metal's line, less the same in that metal's own oxide, were 92% (0.23 eV) off in r²SCAN, which misses that bar, though the sources themselves scatter by 0.1 to 0.3 eV. The shifts of metal–metal bonds in GaSe and InSe had the right sign and were 33% too small, but are too few for a test. No shift at a vacancy or a hydride was checked.", "series": "XPS shifts: added H atoms in amorphous In–Ga–Zn oxide (In:Ga:Zn = 1:3:6)", "cell": {"name": "cell 5, site 100", "atoms_with_no_defect": "In7 Ga21 Zn42 O84", "side_Å": 12.36, "film's_density_g/cm³": 5.44}, "charge": "+1", "hydrogen_is": "a hydroxyl", "atoms_within_4_Å_of_the_defect_or_described_below,_by_their_numbers_in_this_cell,_xyz_in_Å": "H 154: 0.00 0.00 0.00; O 100: 0.80 -0.45 0.32; O 137: -0.99 1.40 -0.90; Ga 27: 2.12 -0.05 -1.07; Zn 32: 0.87 -2.42 0.00; Zn 59: -2.38 1.04 0.37; O 80: 1.94 1.84 -0.33; Ga 18: 0.22 2.69 -0.54; O 140: 1.21 -0.02 -2.67; O 128: -2.92 -1.01 0.19; Zn 34: -2.00 -2.06 -1.25; O 90: -0.21 -2.77 -1.53; O 114: -1.78 1.46 2.21; Ga 16: 2.37 1.69 1.48; Zn 49: -0.31 0.32 3.23; Zn 43: -1.45 0.95 -2.78; O 131: -1.37 -1.38 2.65; O 147: -1.57 -0.97 -2.82; O 78: 2.65 -1.94 -0.74; O 117: 0.91 2.01 2.66; O 95: 3.19 0.08 1.91; O 125: 0.09 -3.60 1.25; Zn 31: 0.17 -1.77 -3.38; Zn 48: -0.75 3.10 2.25; Ga 10: -3.08 -1.25 2.06; Zn 57: 2.46 -1.65 2.61", "atoms": [{"line": "O 1s of atom 100", "is": "a hydroxyl's O", "neighbours_(and_how_many_O_each_metal_has)": "Ga at 1.96 Å (5 O), Zn at 2.00 Å (4 O); H at 0.976 Å", "from_the_defect_Å": 0.98, "in_the_perfect_film": "Ga at 1.94 Å (5 O), Zn at 2.04 Å (4 O), Zn at 2.19 Å (4 O), Zn at 2.22 Å (5 O)", "moved_from_there_Å": 0.3, "initial-state_shift_in_r²SCAN_eV": 0.53, "of_which_the_change_from_the_perfect_film_eV": 0.73, "shift_with_the_hole_eV": {"r²SCAN": 1.25, "LAK": 1.39, "HSE06": 1.27}}, {"line": "Zn 2p of atom 57", "is": "the most changed metal within 4 Å", "neighbours": "O at 1.89, 1.98, 2.01 and 2.48 Å; nearest metal Ga at 2.90 Å", "from_the_defect_Å": 3.95, "in_the_perfect_film": "O at 2.00, 2.01, 2.01 and 2.19 Å; nearest metal Zn at 2.68 Å", "moved_from_there_Å": 0.7, "initial-state_shift_in_r²SCAN_eV": 1.06, "of_which_the_change_from_the_perfect_film_eV": 0.37, "shift_with_the_hole_eV": {"r²SCAN": 1.01, "LAK": 1.08, "HSE06": 1.04}}], "other_atoms_within_4_Å": {"columns": "the atom (and its neighbours), its distance from the defect in Å, its initial-state shift in r²SCAN, and the change in that from the perfect film, in eV", "rows": ["O 137 (GaZn2, was GaZn3) 1.94 0.39 0.04", "Ga 27 (5 O) 2.38 0.30 0.16", "Zn 32 (4 O) 2.57 -0.03 -0.07", "Zn 59 (4 O) 2.62 0.38 0.04", "O 80 (Ga3Zn) 2.70 0.89 0.01", "Ga 18 (4 O) 2.75 0.27 0.08", "O 140 (Ga2Zn) 2.94 0.02 0.16", "O 128 (GaZn3) 3.09 0.93 0.27", "Zn 34 (4 O, was 5 O) 3.13 0.32 0.21", "O 90 (InZn3) 3.17 -0.47 0.11", "O 114 (Zn4) 3.19 0.19 -0.08", "Ga 16 (4 O) 3.26 0.45 0.02", "Zn 49 (5 O) 3.27 0.15 -0.02", "Zn 43 (4 O, was 5 O) 3.28 0.38 0.18", "O 131 (Ga2Zn) 3.29 0.28 0.04", "O 147 (Zn4) 3.37 -0.34 0.11", "O 78 (InGaZn2) 3.37 0.35 0.20", "O 117 (Ga2Zn2) 3.46 0.46 -0.03", "O 95 (Ga2Zn) 3.71 0.66 0.12", "O 125 (Ga2Zn) 3.81 0.00 0.09", "Zn 31 (5 O) 3.82 -0.35 -0.02", "Zn 48 (4 O) 3.90 0.21 0.04", "Ga 10 (4 O) 3.91 0.36 0.10"]}, "initial-state_shifts_in_r²SCAN_of_the_cell's_83_O_other_than_a_hydroxyl's": {"mean_change_from_the_perfect_film_of_the_12_within_4_Å_eV": 0.09, "greatest_eV": {"here": 0.93, "at_the_same_sites_in_the_perfect_film": 1.12}, "number_over_+0.8_eV": {"here": 2, "at_the_same_sites_in_the_perfect_film": 2}}, "rough_addition_to_the_shifts_beside_the_defect_if_it_were_alone,_with_no_background_or_free_carriers,_as_a_point_charge_in_the_film's_calculated_static_permittivity_eV": 0.23, "mean_seconds_for_one_hole_on_16_vCPUs,_with_the_last_two_starting_from_r²SCAN's_orbitals": {"the start in PBEsol": 216, "r²SCAN": 285, "LAK": 390, "HSE06": 2476}, "run_times": ["r²SCAN ground state, with core levels and field gradients, in VASP, 2 runs (154 to 155 atoms): 549 to 559 s each on 16 vCPUs (AMD EPYC).", "single points with a core hole in r²SCAN, then LAK, then HSE06, in VASP, 2 runs (155 atoms): 3,156 to 3,583 s each on 16 vCPUs (AMD EPYC).", "LAK ground state, with core levels and field gradients, in VASP (155 atoms): 576 s on 16 vCPUs (AMD EPYC).", "HSE06 ground state, with core levels and field gradients, in VASP (155 atoms): 2,516 s on 16 vCPUs (AMD EPYC)."]}